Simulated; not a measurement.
{"formula": "Ti5Si3N", "space_group": "P6_3/mcm", "property": "optical response and colour of a metal", "method": {"name": "r²SCAN", "program": "dft", "known_error": "In our tests on 21 metals, its reflectance near 633 nm missed the measured one by 4 percentage points in the median, but by 19 to 28 in copper, TiN and AuAl₂, and in an earlier test by 38 in VN."}, "notes": ["The spectrum is that of independent particles, without local fields or spin–orbit coupling. The free electrons' damping isn't calculated, but taken as 0.1 eV. The transitions between bands are smeared by 0.1 eV, and their lifetimes, which would smooth peaks and dips, are left out.", "A reflectance is a flat surface's at normal incidence, and the colour is that of its mirror reflection in daylight. They and ε are means over polarisations. The film is free-standing and has that mean ε, and the sunlight is AM1.5G. The sphere is far smaller than the wavelength, and a value for a range is a mean over photon energy.", "The lowest plasmon is taken as the first energy at which ε₁ rises through zero with an ε₂ under 2, or under 5 if that zero is sharp. The strongest peak of energy loss can lie far higher. Over 8 eV ε₁ often grazes zero, so the plasmon can be many eV wide, and another zero could have counted. Its energy hasn't been tested against measurement."], "values": {"unscreened_plasma_energy_of_free_electrons_eV": 2.61, "least_unscreened_plasma_energy_over_polarisations_eV": 2.32, "polarisation_of_plasmon_and_onset": "along c", "lowest_plasmon_eV": 17.22, "interband_onset_eV": null, "reflectance_percent": {"450 nm": 50, "550 nm": 50, "633 nm": 52, "650 nm": 52}, "permittivity_at_633_nm": {"ε1": 3.5, "ε2": 21}, "interband_ε2": {"0.5 eV": 51, "0.75 eV": 36, "1 eV": 29, "1.25 eV": 24, "1.5 eV": 24, "2 eV": 20, "3 eV": 15, "5 eV": 9.3}, "colour_CIELAB": {"L*": 76, "a*": 1, "b*": 1, "C*": 1}, "sunlight_absorbed_by_an_opaque_piece_percent": 47, "daylight_through_a_10_nm_film_percent": 24, "width_of_hyperbolic_range_eV": 0.0, "absorption_of_a_small_sphere_in_water_um2_per_um3": {"400 to 700 nm": 13, "700 to 1350 nm": 4.9}, "mean_interband_ε2_from_800_to_2500_nm": 31}, "structure": {"cell": {"a": 7.401, "c": 5.152}, "sites": [["Ti", "4d", "1/3", "2/3", 0], ["Ti", "6g", 0.2291, 0, 0.25], ["Si", "6g", 0.5905, 0, 0.25], ["N", "2b", 0, 0, 0]], "relaxed_in": "r²SCAN", "starting_structure": "a guess, made by putting other elements into another crystal's structure, and relaxing or resizing it with learned potentials"}, "ground_state": {"method": "r²SCAN", "program": "dft", "energy_above_hull_meV_per_atom": 0, "magnetic_order": "none"}, "notes_on_the_results": {"notes": ["The free electrons' plasma energy is 2.61 eV (2.3 across c and 3.1 along c). The plasmon is given for light polarised along c, where the crystal conducts best. That polarisation's ε₁ first rises through zero at 0.59 eV, but with an ε₂ of 49 that is too damped to count as a plasmon. The lowest zero that is sharp, or has little loss, is the plasmon at 17.22 eV.", "Up to 8 eV, the mean ε₂ of the transitions between bands has a local peak of 11 at 5.6 eV. For light polarised along c, the ε₂ of the transitions between bands is already over 1 at 0.3 eV, the lowest energy that is looked at, so no onset is given. A clear window, in which it stays under 1 just above the plasmon, is looked for only where the plasmon lies under 5 eV.", "At 633 nm, depending on the polarisation, it reflects 50% across c and 56% along c, a contrast of 6 points.", "The absorption of a small sphere of it in water has no strong, clear peak between 0.5 and 5 eV, but rises to 43 μm² per μm³ by 5 eV. The sphere's plasmon needs ε₁ near −3.5 and a small ε₂.", "From 2.24 eV to 3.13 eV, ε₁ is negative for one polarisation and positive for another, and that is the widest of several such stretches. But to count as hyperbolic it has to be larger in size than ε₂ in both, and no such range is 0.05 eV wide. Within that stretch it comes nearest at 2.76 eV, where ε is 4.7 + 18i across c and −2.6 + 16i along c."]}, "run_times": {"this_property": ["r²SCAN single point with independent-particle optics (18 atoms, 324 k-points, 126 empty bands): 64 min on 4 vCPUs (AMD EPYC)."]}}